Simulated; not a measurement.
{"formula": "AlN", "space_group": "F-43m", "property": "the optical frequencies, with the atoms that move in each", "method": {"name": "lattice dynamics at Γ, starting from the crystal as relaxed in r²SCAN0", "program": "our DFT code", "run_in": "r²SCAN0", "as_run": ["Our DFT code calculated the vibrations at Γ by perturbation theory in r²SCAN0, for the relaxed crystal."], "in_general": "The harmonic frequencies at the zone centre of the primitive cell are calculated in the ground state's own method and magnetic order, for a metal or an insulator. They leave out the longitudinal shift, anharmonicity and the rest of the zone, so they can't show that a crystal is stable. Against 15 or more crystals' measurements, r²SCAN's and HSE06's highest frequency was typically 2 or 3% off, more if soft. Our DFT code gives the force constants, or VASP the forces on displaced atoms, from which our own scripts take them. The scripts impose the crystal's symmetry and the acoustic sum rule, and find the modes."}, "notes": ["Our DFT code calculated the vibrations at Γ by perturbation theory in r²SCAN0, for the relaxed crystal."], "values": {"lowest_optical_vibration_at_Γ_in_cm⁻¹": 680, "highest_vibration_at_Γ_without_the_longitudinal_shift_in_cm⁻¹": 680}, "structure": {"cell": {"a": 4.347}, "sites": [["Al", "4a", 0, 0, 0], ["N", "4c", 0.25, 0.25, 0.25]], "relaxed_in": "r²SCAN0", "starting_structure": "a calculated one from the Materials Cloud three-dimensional crystals database, as copied in the data set Massive Atomic Diversity"}, "notes_on_the_results": {"notes": ["Optical vibrations at Γ in cm⁻¹: 680 (×3). Its kinetic energy is 66% N and 34% Al. In a polar crystal these are the transverse frequencies.", "Each element's frequency in cm⁻¹, if one of its atoms moved in every primitive cell, all in step, with the other atoms held, as a root mean square over sites and directions: Al 397 and N 551. That leaves out the forces between an atom and its own copies, the nearest 3.1 Å away, so an atom that moved alone could be far faster. The root mean square of all the frequencies at Γ, with the three acoustic ones as zero, is 480 cm⁻¹."]}, "run_times": {"this_calculation": ["Our DFT code, r²SCAN0 DFPT Γ-point phonons with their ground state (2 atoms, 432 k-points): 15 s on 16 vCPUs (Intel Xeon)."]}}